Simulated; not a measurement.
{"formula": "NdRh4B4", "space_group": "P4_2/nmc", "property": "Raman spectrum", "method": {"name": "harmonic modes at Γ, from force constants by perturbation theory in r²SCAN", "program": "Our DFT code, with our own scripts for the modes and their symmetries", "known_error": "In our tests on 8 metals, half of 23 measured Raman lines were met within 2.1%, but three were 13 to 15% off."}, "notes": ["Only a few kinds of bond are examined in naming a mode's motion, so it may also stretch others.", "The lines' areas aren't calculated.", "The k-points can move a metal's low modes far: in our tests a denser mesh raised one by half in one metal, and made a large imaginary one real in another.", "Our tests of these vibrations against measurement had no crystal with a partly filled 4f shell in the core.", "The remaining notes are on the crystal's structure and ground state.", "A real form can lie above another if it is made at high pressure or temperature. DFT can also misrank two forms, as r²SCAN puts rutile above anatase, and hcp Co above bcc.", "Nd is calculated as trivalent, with its 4f electrons held in the core, so their moment and levels are left out. Its PAW file is pslibrary's, regenerated with an added f projector that was set by agreement with VASP."], "caution": "Some of these results are doubtful; see the notes after them.", "values": {"lines_allowed_by_symmetry": 18, "strongest_line_cm-1": null, "strongest_line_percent_of_area": null, "strongest_line_efficiency_1e-9_per_cm_per_sr": null, "total_efficiency_1e-9_per_cm_per_sr": null, "lines": [{"frequency_cm-1": 82, "symmetry": "Eg", "kinetic_energy_and_motion": "Rh 53%, Nd 42%"}, {"frequency_cm-1": 118, "symmetry": "Eg", "kinetic_energy_and_motion": "Rh 84%"}, {"frequency_cm-1": 122, "symmetry": "B1g", "kinetic_energy_and_motion": "Nd 59%, Rh 41%"}, {"frequency_cm-1": 130, "symmetry": "Eg", "kinetic_energy_and_motion": "Rh 64%, Nd 32%"}, {"frequency_cm-1": 142, "symmetry": "B2g", "kinetic_energy_and_motion": "Rh 99%"}, {"frequency_cm-1": 159, "symmetry": "B1g", "kinetic_energy_and_motion": "Rh 59%, Nd 39%"}, {"frequency_cm-1": 166, "symmetry": "A1g", "kinetic_energy_and_motion": "Rh 95%"}, {"frequency_cm-1": 169, "symmetry": "Eg", "kinetic_energy_and_motion": "Rh 87%"}, {"frequency_cm-1": 280, "symmetry": "B1g", "kinetic_energy_and_motion": "Rh 97%"}, {"frequency_cm-1": 284, "symmetry": "A1g", "kinetic_energy_and_motion": "Rh 98%"}, {"frequency_cm-1": 323, "symmetry": "Eg", "kinetic_energy_and_motion": "B 92%; stretches Rh–B"}, {"frequency_cm-1": 412, "symmetry": "A1g", "kinetic_energy_and_motion": "B 94%; shifts B₂ groups"}, {"frequency_cm-1": 440, "symmetry": "Eg", "kinetic_energy_and_motion": "B 97%; shifts B₂ groups"}, {"frequency_cm-1": 446, "symmetry": "B2g", "kinetic_energy_and_motion": "B 99%; turns B₂ groups"}, {"frequency_cm-1": 452, "symmetry": "B1g", "kinetic_energy_and_motion": "B 98%; shifts B₂ groups"}, {"frequency_cm-1": 464, "symmetry": "Eg", "kinetic_energy_and_motion": "B 98%; shifts B₂ groups"}, {"frequency_cm-1": 655, "symmetry": "B1g", "kinetic_energy_and_motion": "B 99%; stretches B–B"}, {"frequency_cm-1": 689, "symmetry": "A1g", "kinetic_energy_and_motion": "B 99%; stretches B–B"}], "optical_modes_by_where_symmetry_allows_them": {"Raman": "4A1g + 5B1g + 2B2g + 7Eg", "infrared": "4A2u + 6Eu", "neither Raman nor infrared": "2A1u + 2A2g + 2B1u + 4B2u"}}, "structure": {"origin_choice": 2, "cell": {"a": 5.343, "c": 7.502}, "sites": [["Nd", "2a", 0.75, 0.25, 0.75], ["Rh", "8g", 0.25, 0.5019, 0.6071], ["B", "8g", 0.25, 0.0806, 0.9029]], "relaxed_in": "r²SCAN", "starting_structure": "a calculated one from the Materials Project"}, "ground_state": {"method": "r²SCAN", "program": "our DFT code", "energy_above_hull_meV_per_atom": 49, "magnetic_order_without_4f_moments": "none"}, "notes_on_the_results": {"notes": ["In r²SCAN the crystal has no gap, so any laser would be in resonance.", "A separate calculation of its harmonic spectrum, by frozen waves, found no imaginary mode at its own wavevectors.", "The remaining notes are on the crystal's structure and ground state.", "Another structure of this formula, one built by analogy with a form of NdIr₄B₄, in space group P4_2/n, lies 49 meV per atom below the crystal."]}, "run_times": {"this_property": ["Our DFT code, r²SCAN DFPT Γ-point phonons with their ground state (18 atoms, 400 k-points): 12 min on 16 vCPUs (AMD EPYC)."]}}